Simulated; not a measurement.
{"formula": "CuSbS", "space_group": "Pmn2_1", "property": "Mössbauer parameters", "of": {"nucleus": "121Sb"}, "method": {"name": "r²SCAN", "program": "dft", "known_error": "In our tests its isomer shifts missed 16 measured ones by 0.5 mm/s on average, and its quadrupole couplings missed 83 measured ones of various elements, three of them Sb's, by 10% in the median."}, "notes": ["The parameters are for atoms at rest. Velocities are for the γ ray of 37.13 keV. The coupling is eQVzz, for the ground level's tabulated quadrupole moment Q of −543 mb (Stone, IAEA, INDC(NDS)-0833, 2021).", "The isomer shift is against InSb, from the density at the nucleus by a straight line that is fitted to the measured shifts of 16 sites. In our tests that line put InSb itself at +0.47 mm/s, and not at zero. How well it ranks similar crystals hasn't been tested.", "Spin–orbit coupling is left out, which can move the gradients at and beside Sb. In our tests it moved some heavy elements' by next to nothing, and Bi's in Bi₂Se₃ by over half."], "caution": "The crystal's structure or ground state is in some doubt; see the notes after the results.", "values": {"sites": {"Sb": {"isomer_shift_mm_per_s": -3.34, "quadrupole_coupling_mm_per_s": -8.48, "Vzz_1e21_V_per_m2": 19.3, "asymmetry": 0.4, "Vzz_axis": "towards a neighbouring S"}}}, "structure": {"cell": {"a": 3.663, "b": 5.183, "c": 6.215}, "sites": [["Cu", "2a", 0, 0.1975, 0], ["Sb", "2a", 0, 0.447, 0.3796], ["S", "2a", 0, 0.0665, 0.621]], "relaxed_in": "r²SCAN", "starting_structure": "a calculated one from the Alexandria database"}, "ground_state": {"method": "r²SCAN", "program": "dft", "energy_above_hull_meV_per_atom": 105, "magnetic_order": "none"}, "notes_on_the_results": {"notes": ["By Löwdin's projections, Sb's valence shell holds 1.84 s and 3.06 p electrons, of which the p orbital along the axis of Vzz holds 0.80 electrons, and the two across it 1.13 each on average. These counts move charge from anions to cations, so they compare only between sites with like neighbours, and to about 0.03 electron. In our tests such counts followed large changes of a gradient, but not always those of about 10%. In a few test crystals an s electron was worth about −19 mm/s of shift, and a p electron +1.", "The remaining notes are on the crystal's structure and ground state.", "Another structure of this formula, one built by analogy in space group Pnma, lies 66 meV per atom below the crystal."]}, "run_times": {"this_property": ["r²SCAN single point with electric field gradients (6 atoms, 3,168 k-points): 29 s on 16 vCPUs (AMD EPYC).", "r²SCAN single point with electric field gradients (6 atoms, 1,440 k-points): 48 s on 4 vCPUs (AMD EPYC).", "r²SCAN single point (6 atoms, 756 k-points): 36 s on 4 vCPUs (AMD EPYC).", "Together these used 13 vCPU-minutes."]}}